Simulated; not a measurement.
{"formula": "MgIr2Si", "space_group": "P4/mmm", "property": "plasma frequency and Fermi velocity", "method": {"name": "r²SCAN", "program": "The DFT code and BoltzTraP2 26.3.1", "known_error": "In our tests on 28 metals, its plasma frequencies missed the measured ones by 13% in the median and were mostly too high, most of all in the magnets Fe and FeSn, at 1.7 and 2.6 times the measured."}, "notes": ["BoltzTraP2 interpolated the bands from 324 irreducible k-points. The sums over the Fermi surface are at 300 K, without spin–orbit coupling. The plasma frequency is Drude's, unscreened. All electrons are taken to have one mean free path λ, which isn't calculated. Correlations that make electrons heavier are left out."], "caution": "The crystal's structure or ground state is in some doubt; see the notes after the results.", "values": {"plasma_frequency_eV": 5.87, "rms_fermi_velocity_1e5_m_per_s": 7.35, "resistivity_times_mean_free_path_1e-16_ohm_m2": 11.9, "lowest_plasma_frequency_eV": 5.77, "highest_plasma_frequency_eV": 6.07, "resistivity_times_mean_free_path_along_best_axis_1e-16_ohm_m2": 8.52, "resistivity_times_mean_free_path_along_worst_axis_1e-16_ohm_m2": 14.9}, "structure": {"cell": {"a": 2.903, "c": 6.636}, "sites": [["Mg", "1a", 0, 0, 0], ["Ir", "2h", 0.5, 0.5, 0.2864], ["Si", "1b", 0, 0, 0.5]], "relaxed_in": "r²SCAN", "starting_structure": "a calculated one from the Alexandria database"}, "ground_state": {"method": "r²SCAN", "program": "dft", "energy_above_hull_meV_per_atom": 24, "magnetic_order": "none"}, "notes_on_the_results": {"notes": ["The plasma frequency is 5.77 eV in the ab plane and 6.07 along c, with a root mean square of 5.87. On their own k-mesh, these sums have 0.34 states per eV and atom at the Fermi level.", "The resistivity times λ is 14.9 × 10⁻¹⁶ Ω m² in the ab plane and 8.52 along c, with a harmonic mean of 11.9.", "The remaining notes are on the crystal's structure and ground state.", "Learned potentials relaxed some other structures of this formula and put them higher, and DFT didn't calculate them, so one may still be lower."]}, "run_times": {"this_property": ["r²SCAN single point with band energies, 3 runs (4 atoms, 768 k-points): from 9 s (bands at 126 k-points) to 10 s (bands at 320 k-points) on 4 vCPUs (AMD EPYC), summing to 29 s.", "BoltzTraP2, band interpolation and Boltzmann transport, 2 runs (4 atoms, 5 bands): 13 s (126 irreducible k-points) and 15 s (324 irreducible k-points) on 4 vCPUs (AMD EPYC).", "Together these used 3.8 vCPU-minutes."]}}